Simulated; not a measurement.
{"formula": "Na6BiF12", "space_group": "P-1", "property": "electric field gradients and quadrupole couplings", "method": {"name": "r²SCAN", "program": "dft", "known_error": "In our tests on 74 crystals, none a known magnet or with a U, 83 quadrupole couplings lay typically 10% from the measured ones, but small ones can be far off, and in four salts with nearly degenerate d orbitals Fe's Mössbauer splittings were mostly 1.6 to 3 times too large."}, "notes": ["The gradients are for atoms at rest. Vzz is the tensor's principal value of largest size. A coupling is the size of eQVzz/h, for the isotope's tabulated quadrupole moment Q (Stone, IAEA, INDC(NDS)-0833, 2021, and for Bi arXiv:2503.19488). A site's number counts its element's sites in the structure's order. The gradients are calculated with harder PAW data than usual, which can change the gradients at elements other than Bi by about a tenth.", "Spin–orbit coupling is left out, which can move the gradients at and beside Bi. In our tests it moved some heavy elements' by next to nothing, and Bi's in Bi₂Se₃ by over half.", "The gradients are those of the magnetic state, whose order, uneven filling of the orbitals or slight distortion can give a site a gradient or an asymmetry that the structure's symmetry forbids. Where it makes a site's atoms differ, the largest is given. An NQR line leaves out the hyperfine field of that order, which would split it.", "The remaining notes are on the crystal's structure and ground state.", "Where the moments lie on non-metals, the gap in r²SCAN can be far narrower than a hybrid functional's.", "r²SCAN can choose the wrong magnetic order, or give one to a crystal that really has none."], "caution": "Some of these results are doubtful; see the notes after them.", "structure": {"cell": {"a": 6.238, "b": 6.371, "c": 7.016, "alpha": 72.4, "beta": 83.79, "gamma": 89.04}, "sites": [["Na", "2i", 0.1084, 0.3615, 0.3831], ["Na", "2i", 0.3528, 0.6293, 0.8422], ["Na", "2i", 0.4549, 0.746, 0.3556], ["Bi", "1a", 0, 0, 0], ["F", "2i", 0.024, 0.2837, 0.0661], ["F", "2i", 0.0694, 0.8616, 0.2842], ["F", "2i", 0.2357, 0.5113, 0.6054], ["F", "2i", 0.3127, 0.0127, 0.8955], ["F", "2i", 0.3541, 0.56, 0.1632], ["F", "2i", 0.4154, 0.1141, 0.4081]], "relaxed_in": "r²SCAN", "starting_structure": "a calculated one from the Alexandria database"}, "values": {"sites": {"Na1": {"Vzz_1e21_V_per_m2": -1.28, "asymmetry": 0.75, "isotope": "23Na", "quadrupole_coupling_size_MHz": 3.22, "highest_NQR_line_MHz": 1.76}, "Na2": {"Vzz_1e21_V_per_m2": -1.64, "asymmetry": 0.86, "isotope": "23Na", "quadrupole_coupling_size_MHz": 4.12, "highest_NQR_line_MHz": 2.3}, "Na3": {"Vzz_1e21_V_per_m2": 1.28, "asymmetry": 0.95, "isotope": "23Na", "quadrupole_coupling_size_MHz": 3.21, "highest_NQR_line_MHz": 1.83}, "Bi": {"Vzz_1e21_V_per_m2": -11.4, "asymmetry": 0.95, "Vzz_axis": "at 65° to its shortest bond (to F)", "isotope": "209Bi", "quadrupole_coupling_size_MHz": 117, "highest_NQR_line_MHz": 17.9}, "F1": {"Vzz_1e21_V_per_m2": 17.0, "asymmetry": 0.08}, "F2": {"Vzz_1e21_V_per_m2": 17.8, "asymmetry": 0.07}, "F3": {"Vzz_1e21_V_per_m2": 1.1, "asymmetry": 0.57}, "F4": {"Vzz_1e21_V_per_m2": 17.2, "asymmetry": 0.06}, "F5": {"Vzz_1e21_V_per_m2": 1.64, "asymmetry": 0.45}, "F6": {"Vzz_1e21_V_per_m2": 24.1, "asymmetry": 0.02}}}, "ground_state": {"method": "r²SCAN", "program": "dft", "energy_above_hull_meV_per_atom": 80, "magnetic_order": "ferromagnetic"}, "notes_on_the_results": {"notes": ["By Löwdin's projections, Bi's p orbital along the axis of Vzz holds 0.47 electrons, and the two across it 0.45 each on average. These counts move charge from anions to cations, so they compare only between sites with like neighbours, and to about 0.03 electron. In our tests an imbalance of under 0.2 electron followed the gradient poorly.", "Where the asymmetry is near 1, Vzz's sign and axis say little.", "The remaining notes are on the crystal's structure and ground state.", "The crystal's relaxation began in space group R-3 with 19 atoms in the primitive cell, and didn't keep that symmetry."]}, "run_times": {"this_property": ["r²SCAN single point with electric field gradients (19 atoms, 150 k-points, spin-polarised, 800 eV cutoff): 71 s on 16 vCPUs (Intel Xeon).", "r²SCAN single point (19 atoms, 150 k-points, spin-polarised): 53 s on 16 vCPUs (Intel Xeon).", "Together these used 33 vCPU-minutes."]}}